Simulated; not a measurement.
{"formula": "Sc5Ru", "space_group": "C2/m", "property": "magnetic moments under pressure", "method": {"name": "r²SCAN, from cells of slightly less and more volume with the shape and atoms relaxed, at 0 K", "program": "dft", "known_error": "In our tests of r²SCAN on three strongly magnetic metals, the net moment's fall with pressure was within 12% of the measured one in two of them, but three times too small in YFe₂, and in 29 crystals whose d ln m/d ln V was 1 or more, another meta-GGA found no magnetic order in half, and typically differed by a factor of two in the rest."}, "notes": ["The remaining notes are on the crystal's structure and ground state.", "r²SCAN can give a metal moments that are too large, or that the real one lacks, and can choose the wrong order."], "structure": {"cell": {"a": 11.196, "b": 3.312, "c": 7.728, "beta": 111.51}, "sites": [["Sc", "2a", 0, 0, 0], ["Sc", "4i", 0.3355, 0, 0.2106], ["Sc", "4i", 0.3651, 0, 0.6309], ["Ru", "2c", 0, 0, 0.5]], "relaxed_in": "r²SCAN", "starting_structure": "a calculated one from the Alexandria database"}, "values": {"log_moment_slope_with_log_volume": 0.74, "hydrostatic_bulk_modulus_GPa": 65.9}, "ground_state": {"method": "r²SCAN", "program": "dft", "energy_above_hull_meV_per_atom": 33, "magnetic_order": "antiferromagnetic"}, "notes_on_the_results": {"notes": ["With 2% less and more volume (steps of 0.02 in ln V), and the shape and atoms relaxed, in the same magnetic order, the pressure changes by +1.37 and −1.27 GPa, which is a bulk modulus of 65.9 GPa. Each 1% of volume changes a by 0.34%, b by 0.22% and c by 0.43%, and the angles too.", "The integral of the spin density's size, which is 0.42 μB per atom, changes by −1.61% when squeezed and by +1.37% when stretched, so d ln m/d ln V is 0.74."]}, "run_times": {"this_property": ["r²SCAN relaxation in a fixed cell, 7 runs (12 atoms, 360 k-points, spin-polarised): from 27 s (1 step) to 1.7 min (3 steps) on 16 vCPUs, summing to 8.3 min."]}}